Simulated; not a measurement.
{"film": "amorphous InGaZnO₄ of low density (5.24 g/cm³)", "defect": "an oxygen vacancy", "method": "Plane-wave PAW DFT in VASP 6.6.1, with the potentials In_d, Ga_d_GW, Zn, O and H, at 450 eV, in a periodic amorphous cell of about 72 metal atoms, made self-consistent at the one k-point (¼, ¼, ¼). Each run begins with a rough one in PBEsol, which in a charged cell gives a BRMIX warning, as it starts from neutral atoms. Every run is a single point at a structure that r²SCAN relaxed in our DFT code, in a cell that a learned potential had quenched. A defect's structure is a minimum from a search about one site. It needn't be the lowest there, nor its charge the stable one. The cell has one defect for about 100 O, and a uniform background cancels any charge. Its O are matched to the perfect film's by the least movement, which also names any vacant site, and a distance from the defect is from the nearest of that site and its H. r²SCAN and LAK are meta-GGAs, and HSE06 is a screened hybrid. A quadrupole coupling, as NMR sees it, is C_Q = eQV_zz/h, where V_zz is the largest principal value in size of the electric field gradient at the nucleus, with the atoms at rest and no spin. η is that tensor's asymmetry, from 0 to 1, and near 1 the sign of C_Q means little. Q is 2.85783 for ²H, −25.58 for ¹⁷O, 772 for ¹¹⁵In, 107 for ⁷¹Ga and 122 for ⁶⁷Zn, in mb (Pyykkö, Mol. Phys. 116, 1328, 2018), the last good to 8%. The cores are frozen, so their polarisation is left out. The atoms described are any H, any hydroxyl's O, the nearest metal to any H on metal and, where electrons are trapped, the nearby metal or pair of metals whose spheres gain most s electrons in r²SCAN. Beside an H, those must also match the metals that hold the electrons in our DFT code. If that leaves no O or no metal, the most changed one is added, which is that within 4 Å whose 1s level the defect moves most, up or down. In, Ga and Zn count as bonded to O within 2.65, 2.35 and 2.5 Å, and to H within 2.45, 2.2 and 2.25, and H to O within 1.3.", "film's_making": "The film is modelled by 8 cubic, periodic and stoichiometric cells of 168 atoms, with no surface and no hydrogen of their own. A learned potential cooled each from a melt, at 10 K/ps from 1,900 to 700 K, in a swollen box that it then released, which left it less dense, with wider voids. r²SCAN relaxed the cells to zero pressure, though a cube keeps a shear stress of about 1 GPa, and aged them: it put a vacancy (neutral, and +2) or a proton at each O, or a hydride beside each metal atom, relaxed, undid that and relaxed again, and kept any form that was over 0.04 eV lower with no O–O or metal–metal bond. A wider search can still find lower ones. A sputtered or ALD film isn't made so, and its structure may differ.", "known_errors": "Against PySCF's r²SCAN with all electrons in 11 small molecules, the gradients at In, Ga and Zn were on average 10 to 12% too small with the usual potentials, and 2 to 4% with semicore ones, which free the next s and p shells. With either they were about 4% too small at O, and 3% too large at H. In four cells of amorphous InGaZnO₄, semicore potentials raised In's by 10%, Ga's by 9% and Zn's by 4%. No value here is corrected for that. In five defects' cells with the usual potentials, a cutoff of 600 eV or four k-points moved an element's in r²SCAN by under 1% on average. No larger cell was tried, and no second code has repeated a film.", "lab_check": "Against seven measured couplings of Zn, Ga and O in crystalline oxides and hydroxides, r²SCAN's median miss was 20%, which misses our bar of 15%, LAK's 20% and HSE06's 18%. r²SCAN's were 20 to 26% too small at three Ga, 43% at the one Zn, and up to 17% too large at three O. With semicore potentials, which we tried afterwards, its median miss was 18%. We found none at In or H, or in a film.", "series": "Quadrupole couplings: oxygen vacancies in amorphous InGaZnO₄ of low density (5.24 g/cm³)", "cell": {"name": "cell 5, site 151", "atoms_with_no_defect": "In24 Ga24 Zn24 O96", "side_Å": 13.19, "film's_density_g/cm³": 5.24}, "charge": "+2", "metals_about_the_vacant_site_in_the_perfect_film": "Ga2Zn", "atoms_within_4_Å_of_the_defect_or_described_below,_by_their_numbers_in_this_cell,_xyz_in_Å": "the vacant site: 0.00 0.00 0.00; O 94: -0.10 1.52 -1.67; Zn 70: 1.38 0.33 -1.82; Ga 25: -1.88 0.68 -1.54; Ga 42: 0.79 0.84 2.42; O 76: -2.16 1.79 -0.03; O 100: 1.32 -1.46 -2.33; O 108: 1.39 -1.07 2.56; O 96: -0.92 0.17 3.02; O 157: 0.04 2.57 1.85; In 10: -0.60 3.19 -0.23; O 137: -1.51 -0.73 -2.88; O 111: -3.20 -0.54 -0.97; O 102: -0.48 -3.35 0.67; O 153: 2.95 1.18 -1.35; O 131: 2.54 1.36 2.00; O 163: 3.25 -1.31 0.13; Ga 44: -0.14 -1.89 -3.35; In 23: -3.00 -0.10 2.53; O 79: -2.28 -2.08 2.43; In 22: -0.37 -1.89 3.47; In 9: 3.86 0.90 0.45", "about_this_form": ["The film doesn't go back once this defect is undone, so its changes include a lasting rearrangement."], "nuclei": [{"nucleus": "¹⁷O of atom 137", "is": "the most changed O within 4 Å", "neighbours_(and_how_many_O_each_metal_has)": "Ga at 1.85 Å (4 O), Ga at 1.99 Å (5 O), In at 2.23 Å (6 O), In at 2.47 Å (5 O)", "from_the_defect_Å": 3.33, "in_the_perfect_film": "Ga at 1.91 Å (4 O), Ga at 1.91 Å (4 O), In at 2.33 Å (5 O), In at 2.42 Å (6 O)", "moved_from_there_Å": 0.35, "in_the_perfect_film_in_r²SCAN": {"C_Q_MHz": 3.49, "η": 0.72}, "C_Q_MHz": {"r²SCAN": -2.83, "LAK": -2.62, "HSE06": -2.96}, "η": {"r²SCAN": 0.57, "LAK": 0.54, "HSE06": 0.57}}, {"nucleus": "⁶⁷Zn of atom 70", "is": "the most changed metal within 4 Å", "neighbours": "O at 1.85, 1.86 and 1.90 Å; nearest metal Ga at 3.10 Å", "from_the_defect_Å": 2.3, "in_the_perfect_film": "O at 1.91, 1.93, 2.00 and 2.04 Å; nearest metal Ga at 2.95 Å", "moved_from_there_Å": 0.31, "in_the_perfect_film_in_r²SCAN": {"C_Q_MHz": 25.0, "η": 0.49}, "C_Q_MHz": {"r²SCAN": 56.9, "LAK": 57.8, "HSE06": 57.5}, "η": {"r²SCAN": 0.17, "LAK": 0.16, "HSE06": 0.18}}], "other_atoms_within_4_Å": {"columns": "the atom (and its neighbours), its distance from the defect in Å, C_Q in MHz in the perfect film in r²SCAN, the same here in r²SCAN, LAK and HSE06, and η here in r²SCAN", "rows": ["O 94 (InGaZn2, was In2Zn2) 2.26 1.65 2.18 2.02 2.25 0.52", "Ga 25 (5 O, was 4 O) 2.52 18.3 19.4 19.5 20.0 0.12", "Ga 42 (5 O) 2.68 11.7 24.8 25.0 25.8 0.64", "O 76 (In2Ga) 2.81 -4.12 3.02 -2.77 3.23 0.93", "O 100 (InGaZn) 3.05 5.49 5.27 4.70 5.53 0.29", "O 108 (In3Ga) 3.10 2.53 3.50 3.20 3.67 0.29", "O 96 (In2GaZn) 3.17 2.41 2.19 2.13 2.21 0.72", "O 157 (In2GaZn) 3.17 -1.86 -3.35 -3.27 -3.36 0.56", "In 10 (6 O) 3.26 -289 -322 -320 -337 0.49", "O 111 (InGa2) 3.39 4.05 3.71 3.40 3.90 0.79", "O 102 (InGa2) 3.45 3.04 2.81 2.51 2.90 0.43", "O 153 (In2Zn) 3.46 3.20 3.85 3.45 4.05 0.66", "O 131 (In3Ga) 3.50 -2.30 -2.51 -2.33 -2.63 0.72", "O 163 (In3Zn) 3.51 4.02 4.11 3.82 4.32 0.55", "Ga 44 (4 O) 3.85 18.2 -12.7 -12.6 -13.1 0.99", "In 23 (5 O) 3.92 184 272 269 287 0.37", "O 79 (In2Ga) 3.93 5.60 5.54 5.04 5.76 0.41", "In 22 (5 O) 3.97 206 159 157 165 0.42", "In 9 (5 O) 3.99 -274 -265 -261 -281 0.99"]}, "run_times": ["r²SCAN ground state, with core levels and field gradients, in VASP, 2 runs (167 to 168 atoms): 764 to 902 s each on 16 vCPUs (AMD EPYC, Intel Xeon).", "LAK ground state, with core levels and field gradients, in VASP (167 atoms): 550 s on 16 vCPUs (AMD EPYC).", "HSE06 ground state, with core levels and field gradients, in VASP (167 atoms): 3,988 s on 16 vCPUs (AMD EPYC)."]}